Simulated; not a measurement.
{"formula": "CsNaLiSb", "space_group": "P2_1/m", "property": "effective masses", "method": {"name": "r²SCAN+rVV10 without spin–orbit coupling or phonons, as the bare bands' conductivity masses, averaged over each edge's carriers at 300 K", "program": "The DFT code and BoltzTraP2 26.3.1", "known_error": "In our tests against HSE06 with spin–orbit coupling, r²SCAN's mean masses were 8% off for the electrons of 12 semiconductors and 13% off for the holes of nine, which were mostly too light."}, "notes": ["A carrier's mass is the harmonic mean over directions.", "The distance to the next band is the least at one k-point, among the states within 0.1 eV of the edge.", "Spin–orbit coupling on its heavy atoms can change the masses markedly.", "The remaining notes are on the crystal's structure and ground state.", "Without spin–orbit coupling, a narrow gap in r²SCAN+rVV10 of a compound of Sb, Te, Hg or Tl can be too wide as well as too narrow."], "values": {"electron_mass_mₑ": 0.23, "electron_masses_by_direction_mₑ": {"at 13° from [101]": 0.18, "at 7° from [10−1]": 0.24, "along b": 0.29}, "electron_density_of_states_mass_mₑ": 0.22, "effective_density_of_conduction_states_at_300_K_per_cm3": 2.6e+18, "conduction_bottom_at": "Γ", "distance_to_the_next_conduction_band_eV": 0.43, "hole_mass_mₑ": 0.64, "hole_masses_by_direction_mₑ": {"along b": 0.25, "along c": 1.8, "normal to the bc plane": 12}, "hole_density_of_states_mass_mₑ": 1.4, "effective_density_of_valence_states_at_300_K_per_cm3": 4.4e+19, "valence_top_at": "Γ", "distance_to_the_next_valence_band_eV": 0.19}, "structure": {"cell": {"a": 6.985, "b": 5.047, "c": 7.78, "beta": 93.23}, "sites": [["Cs", "2e", 0.1058, 0.25, 0.2255], ["Na", "2e", 0.6311, 0.25, 0.464], ["Li", "2e", 0.5772, 0.25, 0.0672], ["Sb", "2e", 0.3422, 0.25, 0.7636]], "relaxed_in": "r²SCAN+rVV10", "starting_structure": "a calculated one from the Open Quantum Materials Database"}, "ground_state": {"method": "r²SCAN+rVV10", "program": "dft", "energy_above_hull_meV_per_atom": 16, "magnetic_order": "none"}, "run_times": {"this_property": ["r²SCAN+rVV10 single point with band energies, 6 runs (8 atoms, 36 k-points): from 9 s (bands at 63 k-points) to 17 s (bands at 320 k-points) on 16 vCPUs (Intel Xeon), summing to 71 s.", "BoltzTraP2, band interpolation and Boltzmann transport (8 atoms, 5 bands, 733 irreducible k-points): 22 s on 4 vCPUs (AMD EPYC).", "Together these used 20 vCPU-minutes."]}}